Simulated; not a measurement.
{"material": "amorphous Ge₀.₈Sc₀.₂O₁.₉ on GaN", "family": "amorphous insulators on GaN and silicon carbide", "design": {"channel": "GaN", "host": "Ge", "guest": "Sc", "share": 0.2, "nitrogen": 0}, "what": "one periodic stack of amorphous Ge₀.₈Sc₀.₂O₁.₉ and GaN(0001), with two interfaces", "formula": "Ga120Sc8Ge32H18N120O85", "method": "Quenched from the melt with the learned potential PET-MAD, and partly relaxed in r²SCAN with the channel's inner planes held. The barriers use this stack's line-up, HSE06 edges for the channel, and dielectric-dependent PBE0 edges for the vibrating glass. The channel is two mirrored halves, whose backs are capped with hydrogen and face each other across a gap.", "check_against_measurements": {"summary": "Barriers for holes were compared with 18 photoemission values from three groups, mostly of simple oxides on GaN. A change of insulator within one group's values was 0.63 eV off, against 1.03 eV for predicting no change, but among the metal oxides alone it was hardly better than predicting no change. Barriers for electrons failed the same check (1.6 eV off, no better than no change), and oxynitrides, the interface's own dipole and the other properties are unchecked.", "properties": {"barrier for holes": {"bar": "missed, with an error in a change of 0.63 eV, where 0.5 was allowed and predicting no change gives 1.03", "least_change_taken_as_resolved": "0.65 eV"}}, "failed": {"barrier for electrons": "an error in a change of 1.63 eV, against a bar of 0.50 and 1.60 for predicting no change"}}, "known_limit": "Against 12 measured cases on GaN and SiC, ten of this method's conduction edges were within about 0.8 eV, as often high as low. MgO's was about 3 eV too low, and that of an oxide of Al and Ti 1.5 eV too high. So a change in the barrier for electrons between insulators was no better than predicting none.", "caveats": ["By our own rule, a cell is partly crystallised if its cations' strongest Bragg peak is over half a perfect crystal's. Glassy ones have 0.15 to 0.4 of it, and some lie between.", "The hybrid's gaps of these glasses can miss those of real films by about 2 eV either way. Silica's is 9.9 eV against a measured 8.9 (Afanas'ev and Stesmans, 2000), and MgO's barriers on GaN are 2.3 eV for holes and 0.1 for electrons, against a measured 1.2 and 2.8 (Supardan and colleagues, 2019)."], "quench_ps": 14.1, "partly_crystallised": false, "strongest_bragg_peak_of_the_cations": 0.258, "barriers_ev": {"electrons": 0.541, "holes": 2.59}, "r2scan_gap_at_one_k_point_ev": 2.379, "largest_force_left_ev_angstrom": 0.095, "structure_from_learned_potential": {"lattice_angstrom": [[9.567, 5.524, 0.0], [-9.567, 5.524, 0.0], [0.0, 0.0, 49.803]], "sites_fractional": [["Ga", 0.0049, 0.5053, 0.5634], ["Ga", 0.1709, 0.8382, 0.5627], ["Ga", 0.9975, 0.9957, 0.5618], ["Ga", 0.1679, 0.3337, 0.5642], ["Ga", 0.337, 0.6701, 0.5624], ["Ga", 0.3326, 0.1651, 0.5624], ["Ga", 0.5026, 0.4976, 0.5635], ["Ga", 0.6671, 0.8316, 0.564], ["Ga", 0.5041, 0.0012, 0.5622], ["Ga", 0.6686, 0.3334, 0.5638], ["Ga", 0.8316, 0.6583, 0.5637], ["Ga", 0.8375, 0.1654, 0.5629], ["N", 0.1729, 0.6727, 0.5498], ["N", 0.337, 0.0026, 0.5498], ["N", 0.1651, 0.1647, 0.5503], ["N", 0.3354, 0.5012, 0.5508], ["N", 0.5032, 0.835, 0.5499], ["N", 0.502, 0.3295, 0.5502], ["N", 0.6675, 0.6651, 0.5506], ["N", 0.8316, 0.9972, 0.5498], ["N", 0.6714, 0.1692, 0.5507], ["N", 0.834, 0.4943, 0.5497], ["N", 0.9989, 0.827, 0.5507], ["N", 0.0035, 0.3358, 0.5512], ["Ga", 0.1676, 0.6675, 0.5111], ["Ga", 0.3338, 0.0003, 0.511], ["Ga", 0.1664, 0.1667, 0.5112], ["Ga", 0.3336, 0.5001, 0.5116], ["Ga", 0.5006, 0.8334, 0.5111], ["Ga", 0.5008, 0.3329, 0.5112], ["Ga", 0.6667, 0.6666, 0.5117], ["Ga", 0.8323, 0.9992, 0.5111], ["Ga", 0.6676, 0.1677, 0.5114], ["Ga", 0.8333, 0.499, 0.5112], ["Ga", 0.9995, 0.8316, 0.5114], ["Ga", 0.0008, 0.3341, 0.5118], ["N", 0.0, 0.5, 0.4984], ["N", 0.1667, 0.8333, 0.4984], ["N", 0.0, 0.0, 0.4984], ["N", 0.1667, 0.3333, 0.4984], ["N", 0.3333, 0.6667, 0.4984], ["N", 0.3333, 0.1667, 0.4984], ["N", 0.5, 0.5, 0.4984], ["N", 0.6667, 0.8333, 0.4984], ["N", 0.5, 0.0, 0.4984], ["N", 0.6667, 0.3333, 0.4984], ["N", 0.8333, 0.6667, 0.4984], ["N", 0.8333, 0.1667, 0.4984], ["Ga", 0.0, 0.5, 0.4591], ["Ga", 0.1667, 0.8333, 0.4591], ["Ga", 0.0, 0.0, 0.4591], ["Ga", 0.1667, 0.3333, 0.4591], ["Ga", 0.3333, 0.6667, 0.4591], ["Ga", 0.3333, 0.1667, 0.4591], ["Ga", 0.5, 0.5, 0.4591], ["Ga", 0.6667, 0.8333, 0.4591], ["Ga", 0.5, 0.0, 0.4591], ["Ga", 0.6667, 0.3333, 0.4591], ["Ga", 0.8333, 0.6667, 0.4591], ["Ga", 0.8333, 0.1667, 0.4591], ["N", 0.1667, 0.6667, 0.4462], ["N", 0.3333, 1.0, 0.4462], ["N", 0.1667, 0.1667, 0.4462], ["N", 0.3333, 0.5, 0.4462], ["N", 0.5, 0.8333, 0.4462], ["N", 0.5, 0.3333, 0.4462], ["N", 0.6667, 0.6667, 0.4462], ["N", 0.8333, 1.0, 0.4462], ["N", 0.6667, 0.1667, 0.4462], ["N", 0.8333, 0.5, 0.4462], ["N", 0.0, 0.8333, 0.4462], ["N", 1.0, 0.3333, 0.4462], ["Ga", 0.1667, 0.6667, 0.4069], ["Ga", 0.3333, 1.0, 0.4069], ["Ga", 0.1667, 0.1667, 0.4069], ["Ga", 0.3333, 0.5, 0.4069], ["Ga", 0.5, 0.8333, 0.4069], ["Ga", 0.5, 0.3333, 0.4069], ["Ga", 0.6667, 0.6667, 0.4069], ["Ga", 0.8333, 1.0, 0.4069], ["Ga", 0.6667, 0.1667, 0.4069], ["Ga", 0.8333, 0.5, 0.4069], ["Ga", 0.0, 0.8333, 0.4069], ["Ga", 1.0, 0.3333, 0.4069], ["N", 0.0, 0.5, 0.3941], ["N", 0.1667, 0.8333, 0.3941], ["N", 0.0, 0.0, 0.3941], ["N", 0.1667, 0.3333, 0.3941], ["N", 0.3333, 0.6667, 0.3941], ["N", 0.3333, 0.1667, 0.3941], ["N", 0.5, 0.5, 0.3941], ["N", 0.6667, 0.8333, 0.3941], ["N", 0.5, 0.0, 0.3941], ["N", 0.6667, 0.3333, 0.3941], ["N", 0.8333, 0.6667, 0.3941], ["N", 0.8333, 0.1667, 0.3941], ["Ga", 0.0, 0.5, 0.3548], ["Ga", 0.1667, 0.8333, 0.3548], ["Ga", 0.0, 0.0, 0.3548], ["Ga", 0.1667, 0.3333, 0.3548], ["Ga", 0.3333, 0.6667, 0.3548], ["Ga", 0.3333, 0.1667, 0.3548], ["Ga", 0.5, 0.5, 0.3548], ["Ga", 0.6667, 0.8333, 0.3548], ["Ga", 0.5, 0.0, 0.3548], ["Ga", 0.6667, 0.3333, 0.3548], ["Ga", 0.8333, 0.6667, 0.3548], ["Ga", 0.8333, 0.1667, 0.3548], ["N", 0.1667, 0.6667, 0.3419], ["N", 0.3333, 1.0, 0.3419], ["N", 0.1667, 0.1667, 0.3419], ["N", 0.3333, 0.5, 0.3419], ["N", 0.5, 0.8333, 0.3419], ["N", 0.5, 0.3333, 0.3419], ["N", 0.6667, 0.6667, 0.3419], ["N", 0.8333, 1.0, 0.3419], ["N", 0.6667, 0.1667, 0.3419], ["N", 0.8333, 0.5, 0.3419], ["N", 0.0, 0.8333, 0.3419], ["N", 1.0, 0.3333, 0.3419], ["H", 0.3333, 1.0, 0.3214], ["H", 0.1667, 0.1667, 0.3214], ["H", 0.3333, 0.5, 0.3214], ["H", 0.5, 0.8333, 0.3214], ["H", 0.6667, 0.6667, 0.3214], ["H", 0.6667, 0.1667, 0.3214], ["H", 0.8333, 0.5, 0.3214], ["H", 0.0, 0.8333, 0.3214], ["H", 1.0, 0.3333, 0.3214], ["Ga", 0.013, 0.5023, 0.002], ["Ga", 0.1637, 0.8349, 0.9984], ["Ga", 0.0013, 0.0031, 0.9974], ["Ga", 0.1707, 0.3336, 0.0015], ["Ga", 0.3381, 0.6722, 0.0014], ["Ga", 0.3343, 0.1649, 0.9999], ["Ga", 0.4991, 0.4991, 0.0009], ["Ga", 0.6709, 0.8287, 0.9973], ["Ga", 0.5048, 0.0008, 0.9978], ["Ga", 0.6706, 0.3316, 0.001], ["Ga", 0.8265, 0.6641, 0.0036], ["Ga", 0.8351, 0.1672, 0.0007], ["N", 0.1706, 0.6739, 0.0136], ["N", 0.3346, 0.9963, 0.0117], ["N", 0.1691, 0.165, 0.0132], ["N", 0.3342, 0.5022, 0.0135], ["N", 0.5088, 0.8375, 0.0118], ["N", 0.5029, 0.3326, 0.0123], ["N", 0.6607, 0.6648, 0.0149], ["N", 0.8335, 0.9978, 0.012], ["N", 0.6677, 0.165, 0.0134], ["N", 0.841, 0.4987, 0.0131], ["N", 0.9969, 0.8347, 0.0122], ["N", 0.0035, 0.3335, 0.0141], ["Ga", 0.1674, 0.6684, 0.0524], ["Ga", 0.3339, 0.9989, 0.0512], ["Ga", 0.1665, 0.1656, 0.0519], ["Ga", 0.3334, 0.5004, 0.0524], ["Ga", 0.5028, 0.835, 0.0512], ["Ga", 0.5002, 0.3332, 0.0519], ["Ga", 0.6651, 0.6672, 0.0529], ["Ga", 0.8332, 0.9987, 0.0511], ["Ga", 0.6666, 0.1656, 0.0521], ["Ga", 0.8344, 0.4992, 0.0524], ["Ga", 0.0006, 0.835, 0.0517], ["Ga", 0.0002, 0.333, 0.0527], ["N", 0.0, 0.5, 0.065], ["N", 0.1667, 0.8333, 0.065], ["N", 0.0, 0.0, 0.065], ["N", 0.1667, 0.3333, 0.065], ["N", 0.3333, 0.6667, 0.065], ["N", 0.3333, 0.1667, 0.065], ["N", 0.5, 0.5, 0.065], ["N", 0.6667, 0.8333, 0.065], ["N", 0.5, 0.0, 0.065], ["N", 0.6667, 0.3333, 0.065], ["N", 0.8333, 0.6667, 0.065], ["N", 0.8333, 0.1667, 0.065], ["Ga", 0.0, 0.5, 0.1043], ["Ga", 0.1667, 0.8333, 0.1043], ["Ga", 0.0, 0.0, 0.1043], ["Ga", 0.1667, 0.3333, 0.1043], ["Ga", 0.3333, 0.6667, 0.1043], ["Ga", 0.3333, 0.1667, 0.1043], ["Ga", 0.5, 0.5, 0.1043], ["Ga", 0.6667, 0.8333, 0.1043], ["Ga", 0.5, 0.0, 0.1043], ["Ga", 0.6667, 0.3333, 0.1043], ["Ga", 0.8333, 0.6667, 0.1043], ["Ga", 0.8333, 0.1667, 0.1043], ["N", 0.1667, 0.6667, 0.1172], ["N", 0.3333, 1.0, 0.1172], ["N", 0.1667, 0.1667, 0.1172], ["N", 0.3333, 0.5, 0.1172], ["N", 0.5, 0.8333, 0.1172], ["N", 0.5, 0.3333, 0.1172], ["N", 0.6667, 0.6667, 0.1172], ["N", 0.8333, 1.0, 0.1172], ["N", 0.6667, 0.1667, 0.1172], ["N", 0.8333, 0.5, 0.1172], ["N", 0.0, 0.8333, 0.1172], ["N", 1.0, 0.3333, 0.1172], ["Ga", 0.1667, 0.6667, 0.1564], ["Ga", 0.3333, 1.0, 0.1564], ["Ga", 0.1667, 0.1667, 0.1564], ["Ga", 0.3333, 0.5, 0.1564], ["Ga", 0.5, 0.8333, 0.1564], ["Ga", 0.5, 0.3333, 0.1564], ["Ga", 0.6667, 0.6667, 0.1564], ["Ga", 0.8333, 1.0, 0.1564], ["Ga", 0.6667, 0.1667, 0.1564], ["Ga", 0.8333, 0.5, 0.1564], ["Ga", 0.0, 0.8333, 0.1564], ["Ga", 1.0, 0.3333, 0.1564], ["N", 0.0, 0.5, 0.1693], ["N", 0.1667, 0.8333, 0.1693], ["N", 0.0, 0.0, 0.1693], ["N", 0.1667, 0.3333, 0.1693], ["N", 0.3333, 0.6667, 0.1693], ["N", 0.3333, 0.1667, 0.1693], ["N", 0.5, 0.5, 0.1693], ["N", 0.6667, 0.8333, 0.1693], ["N", 0.5, 0.0, 0.1693], ["N", 0.6667, 0.3333, 0.1693], ["N", 0.8333, 0.6667, 0.1693], ["N", 0.8333, 0.1667, 0.1693], ["Ga", 0.0, 0.5, 0.2086], ["Ga", 0.1667, 0.8333, 0.2086], ["Ga", 0.0, 0.0, 0.2086], ["Ga", 0.1667, 0.3333, 0.2086], ["Ga", 0.3333, 0.6667, 0.2086], ["Ga", 0.3333, 0.1667, 0.2086], ["Ga", 0.5, 0.5, 0.2086], ["Ga", 0.6667, 0.8333, 0.2086], ["Ga", 0.5, 0.0, 0.2086], ["Ga", 0.6667, 0.3333, 0.2086], ["Ga", 0.8333, 0.6667, 0.2086], ["Ga", 0.8333, 0.1667, 0.2086], ["N", 0.1667, 0.6667, 0.2214], ["N", 0.3333, 1.0, 0.2214], ["N", 0.1667, 0.1667, 0.2214], ["N", 0.3333, 0.5, 0.2214], ["N", 0.5, 0.8333, 0.2214], ["N", 0.5, 0.3333, 0.2214], ["N", 0.6667, 0.6667, 0.2214], ["N", 0.8333, 1.0, 0.2214], ["N", 0.6667, 0.1667, 0.2214], ["N", 0.8333, 0.5, 0.2214], ["N", 0.0, 0.8333, 0.2214], ["N", 1.0, 0.3333, 0.2214], ["H", 0.3333, 1.0, 0.2419], ["H", 0.1667, 0.1667, 0.2419], ["H", 0.3333, 0.5, 0.2419], ["H", 0.5, 0.8333, 0.2419], ["H", 0.6667, 0.6667, 0.2419], ["H", 0.6667, 0.1667, 0.2419], ["H", 0.8333, 0.5, 0.2419], ["H", 0.0, 0.8333, 0.2419], ["H", 1.0, 0.3333, 0.2419], ["O", 0.8735, 0.4662, 0.6435], ["O", 0.1351, 0.0437, 0.6412], ["O", 0.369, 0.343, 0.703], ["O", 0.1066, 0.8281, 0.9625], ["O", 0.9043, 0.7505, 0.6369], ["Sc", 0.1731, 0.6888, 0.6202], ["O", 0.6265, 0.8027, 0.7655], ["Ge", 0.1462, 0.8715, 0.6818], ["O", 0.3361, 0.319, 0.6489], ["O", 0.6581, 0.3078, 0.6053], ["O", 0.1802, 0.2234, 0.7474], ["O", 0.0295, 0.8156, 0.9012], ["Ge", 0.3643, 0.1793, 0.9308], ["Ge", 0.9905, 0.3294, 0.8401], ["O", 0.4584, 0.5865, 0.6375], ["O", 0.2631, 0.017, 0.9129], ["O", 0.091, 0.4526, 0.7789], ["Ge", 0.0236, 0.1645, 0.7306], ["O", 0.9421, 0.2591, 0.7372], ["O", 0.9517, 0.951, 0.5967], ["O", 0.4393, 0.6328, 0.6913], ["O", 0.8308, 0.2866, 0.8236], ["Ge", 0.7513, 0.4782, 0.623], ["O", 0.6988, 0.7965, 0.9619], ["O", 0.9908, 0.2742, 0.6489], ["O", 0.8391, 0.7409, 0.7648], ["O", 0.1655, 0.3352, 0.9648], ["O", 0.7276, 0.1556, 0.9149], ["O", 0.9717, 0.85, 0.6835], ["O", 0.0401, 0.5295, 0.9638], ["Ge", 0.9803, 0.575, 0.706], ["Ge", 0.0113, 0.192, 0.9513], ["Ge", 0.5509, 0.7929, 0.6784], ["O", 0.1673, 0.5708, 0.6495], ["Ge", 0.3579, 0.3421, 0.7381], ["O", 0.5122, 0.8448, 0.6476], ["O", 0.9818, 0.4326, 0.6915], ["Ge", 0.4089, 0.201, 0.7883], ["O", 0.8203, 0.5277, 0.8064], ["O", 0.318, 0.9038, 0.8473], ["Sc", 0.8506, 0.504, 0.9507], ["O", 0.0389, 0.1437, 0.696], ["Ge", 0.3238, 0.3261, 0.6138], ["O", 0.3382, 0.7042, 0.9657], ["Ge", 0.8593, 0.626, 0.84], ["O", 0.3492, 0.0183, 0.7892], ["Ge", 0.9595, 0.9258, 0.6296], ["O", 0.3083, 0.1593, 0.6004], ["O", 0.2528, 0.5143, 0.9239], ["Sc", 0.4811, 0.5042, 0.6691], ["Ge", 0.2648, 0.0087, 0.625], ["O", 0.8875, 0.9801, 0.7334], ["Ge", 0.5776, 0.136, 0.6226], ["O", 0.5766, 0.5532, 0.7917], ["Ge", 0.4905, 0.6299, 0.7741], ["O", 0.7052, 0.3166, 0.964], ["O", 0.3438, 0.6967, 0.6001], ["Ge", 0.8174, 0.6757, 0.6683], ["O", 0.1732, 0.7344, 0.8002], ["O", 0.5333, 0.2237, 0.9219], ["O", 0.1346, 0.7341, 0.7009], ["O", 0.4783, 0.4431, 0.5985], ["Ge", 0.9531, 0.3958, 0.7563], ["O", 0.902, 0.4455, 0.9158], ["O", 0.8319, 0.5794, 0.6952], ["O", 0.0241, 0.5596, 0.5978], ["Ge", 0.6656, 0.6416, 0.9457], ["Ge", 0.1452, 0.8549, 0.9288], ["O", 0.2815, 0.227, 0.802], ["Ge", 0.2534, 0.9031, 0.8153], ["O", 0.8638, 0.9953, 0.6469], ["O", 0.7456, 0.5805, 0.9715], ["O", 0.1771, 0.7153, 0.9202], ["O", 0.0197, 0.6971, 0.856], ["O", 0.9719, 0.5436, 0.7404], ["Ge", 0.3817, 0.4723, 0.9326], ["O", 0.6717, 0.5163, 0.6511], ["O", 0.196, 0.8749, 0.6001], ["Sc", 0.1618, 0.8968, 0.8673], ["O", 0.7038, 0.7402, 0.6771], ["Ge", 0.4934, 0.7337, 0.6199], ["O", 0.6418, 0.8092, 0.6004], ["O", 0.5667, 0.2711, 0.8071], ["O", 0.3238, 0.3043, 0.9192], ["O", 0.8419, 0.1556, 0.5991], ["Sc", 0.0847, 0.0988, 0.8115], ["Ge", 0.8127, 0.8893, 0.7641], ["Sc", 0.8976, 0.6012, 0.8939], ["O", 0.0131, 0.0411, 0.9609], ["O", 0.1782, 0.3254, 0.6009], ["O", 0.035, 0.2034, 0.8357], ["O", 0.7645, 0.582, 0.5966], ["Ge", 0.0054, 0.435, 0.6565], ["O", 0.8215, 0.7422, 0.8226], ["Ge", 0.629, 0.1667, 0.9416], ["O", 0.7534, 0.5216, 0.8648], ["Sc", 0.8484, 0.9481, 0.6903], ["O", 0.5336, 0.0209, 0.9612], ["O", 0.2042, 0.8545, 0.6493], ["Sc", 0.2251, 0.1824, 0.6788], ["Ge", 0.7418, 0.3343, 0.802], ["O", 0.4512, 0.2762, 0.7557], ["O", 0.5435, 0.5991, 0.9185], ["O", 0.1291, 0.9534, 0.8287], ["Ge", 0.8952, 0.2873, 0.9055], ["O", 0.8614, 0.1887, 0.9644], ["O", 0.7825, 0.3176, 0.7693], ["Ge", 0.757, 0.6424, 0.793], ["O", 0.9188, 0.0122, 0.7868], ["O", 0.4052, 0.5139, 0.7479], ["Ge", 0.1945, 0.5869, 0.8018], ["O", 0.6695, 0.9415, 0.6951], ["O", 0.6996, 0.1405, 0.6454], ["Ge", 0.8477, 0.139, 0.6328], ["O", 0.372, 0.6444, 0.7952], ["O", 0.4307, 0.1106, 0.6408], ["O", 0.0087, 0.2316, 0.9171], ["O", 0.2539, 0.0373, 0.6936], ["O", 0.9386, 0.3396, 0.8725], ["O", 0.7925, 0.6152, 0.9249], ["O", 0.5091, 0.0065, 0.5989], ["Ge", 0.202, 0.6112, 0.9441], ["O", 0.1282, 0.5004, 0.8324], ["O", 0.4821, 0.4992, 0.9635], ["O", 0.3316, 0.1408, 0.9641]]}, "structure_after_r2scan": {"lattice_angstrom": [[9.567, 5.524, 0.0], [-9.567, 5.524, 0.0], [0.0, 0.0, 49.803]], "sites_fractional": [["Ga", 0.002, 0.5042, 0.5636], ["Ga", 0.1677, 0.8383, 0.5628], ["Ga", 0.9942, 0.9961, 0.5616], ["Ga", 0.1648, 0.3336, 0.5638], ["Ga", 0.333, 0.6701, 0.5622], ["Ga", 0.3291, 0.1648, 0.5628], ["Ga", 0.4995, 0.4973, 0.5638], ["Ga", 0.6641, 0.8315, 0.5641], ["Ga", 0.5014, 0.0015, 0.5623], ["Ga", 0.6656, 0.3337, 0.5636], ["Ga", 0.828, 0.6578, 0.5632], ["Ga", 0.8342, 0.1658, 0.5628], ["N", 0.169, 0.6726, 0.5499], ["N", 0.334, 0.0027, 0.5501], ["N", 0.1628, 0.1646, 0.5503], ["N", 0.3331, 0.5015, 0.5509], ["N", 0.5005, 0.8353, 0.55], ["N", 0.4987, 0.3294, 0.5505], ["N", 0.6642, 0.665, 0.5507], ["N", 0.8281, 0.9977, 0.5498], ["N", 0.6682, 0.1695, 0.5508], ["N", 0.8318, 0.4943, 0.5498], ["N", 0.9959, 0.8275, 0.5508], ["N", 0.0005, 0.3351, 0.551], ["Ga", 0.1671, 0.6676, 0.5111], ["Ga", 0.3335, 0.0004, 0.511], ["Ga", 0.1663, 0.1668, 0.5112], ["Ga", 0.3335, 0.5003, 0.5116], ["Ga", 0.5004, 0.8335, 0.5112], ["Ga", 0.5003, 0.3329, 0.5113], ["Ga", 0.6662, 0.6667, 0.5116], ["Ga", 0.8318, 0.9994, 0.511], ["Ga", 0.6671, 0.1677, 0.5114], ["Ga", 0.8331, 0.4989, 0.5111], ["Ga", 0.9992, 0.8318, 0.5113], ["Ga", 0.0004, 0.334, 0.5117], ["N", 0.0, 0.5, 0.4984], ["N", 0.1667, 0.8333, 0.4984], ["N", 0.0, 0.0, 0.4984], ["N", 0.1667, 0.3333, 0.4984], ["N", 0.3333, 0.6667, 0.4984], ["N", 0.3333, 0.1667, 0.4984], ["N", 0.5, 0.5, 0.4984], ["N", 0.6667, 0.8333, 0.4984], ["N", 0.5, 0.0, 0.4984], ["N", 0.6667, 0.3333, 0.4984], ["N", 0.8333, 0.6667, 0.4984], ["N", 0.8333, 0.1667, 0.4984], ["Ga", 0.0, 0.5, 0.4591], ["Ga", 0.1667, 0.8333, 0.4591], ["Ga", 0.0, 0.0, 0.4591], ["Ga", 0.1667, 0.3333, 0.4591], ["Ga", 0.3333, 0.6667, 0.4591], ["Ga", 0.3333, 0.1667, 0.4591], ["Ga", 0.5, 0.5, 0.4591], ["Ga", 0.6667, 0.8333, 0.4591], ["Ga", 0.5, 0.0, 0.4591], ["Ga", 0.6667, 0.3333, 0.4591], ["Ga", 0.8333, 0.6667, 0.4591], ["Ga", 0.8333, 0.1667, 0.4591], ["N", 0.1667, 0.6667, 0.4462], ["N", 0.3333, 1.0, 0.4462], ["N", 0.1667, 0.1667, 0.4462], ["N", 0.3333, 0.5, 0.4462], ["N", 0.5, 0.8333, 0.4462], ["N", 0.5, 0.3333, 0.4462], ["N", 0.6667, 0.6667, 0.4462], ["N", 0.8333, 1.0, 0.4462], ["N", 0.6667, 0.1667, 0.4462], ["N", 0.8333, 0.5, 0.4462], ["N", 0.0, 0.8333, 0.4462], ["N", 1.0, 0.3333, 0.4462], ["Ga", 0.1667, 0.6667, 0.4069], ["Ga", 0.3333, 1.0, 0.4069], ["Ga", 0.1667, 0.1667, 0.4069], ["Ga", 0.3333, 0.5, 0.4069], ["Ga", 0.5, 0.8333, 0.4069], ["Ga", 0.5, 0.3333, 0.4069], ["Ga", 0.6667, 0.6667, 0.4069], ["Ga", 0.8333, 1.0, 0.4069], ["Ga", 0.6667, 0.1667, 0.4069], ["Ga", 0.8333, 0.5, 0.4069], ["Ga", 0.0, 0.8333, 0.4069], ["Ga", 1.0, 0.3333, 0.4069], ["N", 0.0, 0.5, 0.3941], ["N", 0.1667, 0.8333, 0.3941], ["N", 0.0, 0.0, 0.3941], ["N", 0.1667, 0.3333, 0.3941], ["N", 0.3333, 0.6667, 0.3941], ["N", 0.3333, 0.1667, 0.3941], ["N", 0.5, 0.5, 0.3941], ["N", 0.6667, 0.8333, 0.3941], ["N", 0.5, 0.0, 0.3941], ["N", 0.6667, 0.3333, 0.3941], ["N", 0.8333, 0.6667, 0.3941], ["N", 0.8333, 0.1667, 0.3941], ["Ga", 0.0, 0.5, 0.3548], ["Ga", 0.1667, 0.8333, 0.3548], ["Ga", 0.0, 0.0, 0.3548], ["Ga", 0.1667, 0.3333, 0.3548], ["Ga", 0.3333, 0.6667, 0.3548], ["Ga", 0.3333, 0.1667, 0.3548], ["Ga", 0.5, 0.5, 0.3548], ["Ga", 0.6667, 0.8333, 0.3548], ["Ga", 0.5, 0.0, 0.3548], ["Ga", 0.6667, 0.3333, 0.3548], ["Ga", 0.8333, 0.6667, 0.3548], ["Ga", 0.8333, 0.1667, 0.3548], ["N", 0.1667, 0.6667, 0.3419], ["N", 0.3333, 1.0, 0.3419], ["N", 0.1667, 0.1667, 0.3419], ["N", 0.3333, 0.5, 0.3419], ["N", 0.5, 0.8333, 0.3419], ["N", 0.5, 0.3333, 0.3419], ["N", 0.6667, 0.6667, 0.3419], ["N", 0.8333, 1.0, 0.3419], ["N", 0.6667, 0.1667, 0.3419], ["N", 0.8333, 0.5, 0.3419], ["N", 0.0, 0.8333, 0.3419], ["N", 1.0, 0.3333, 0.3419], ["H", 0.3333, 1.0, 0.3214], ["H", 0.1667, 0.1667, 0.3214], ["H", 0.3333, 0.5, 0.3214], ["H", 0.5, 0.8333, 0.3214], ["H", 0.6667, 0.6667, 0.3214], ["H", 0.6667, 0.1667, 0.3214], ["H", 0.8333, 0.5, 0.3214], ["H", 0.0, 0.8333, 0.3214], ["H", 1.0, 0.3333, 0.3214], ["Ga", 0.0136, 0.5038, 0.0016], ["Ga", 0.1619, 0.8355, 0.9986], ["Ga", 0.0009, 0.0047, 0.9974], ["Ga", 0.1711, 0.3345, 0.0015], ["Ga", 0.3385, 0.6718, 0.0021], ["Ga", 0.3332, 0.1649, 0.9999], ["Ga", 0.4981, 0.499, 0.001], ["Ga", 0.6693, 0.8294, 0.9973], ["Ga", 0.5042, 0.0018, 0.9985], ["Ga", 0.6699, 0.3317, 0.001], ["Ga", 0.8273, 0.6672, 0.0039], ["Ga", 0.8355, 0.1686, 0.0008], ["N", 0.1711, 0.675, 0.0134], ["N", 0.3337, 0.9968, 0.0118], ["N", 0.1685, 0.1658, 0.0131], ["N", 0.3343, 0.5015, 0.0138], ["N", 0.508, 0.8385, 0.0121], ["N", 0.5025, 0.3325, 0.0122], ["N", 0.6598, 0.6651, 0.0148], ["N", 0.8328, 0.9985, 0.0119], ["N", 0.6684, 0.1666, 0.0134], ["N", 0.8406, 0.5, 0.0126], ["N", 0.9974, 0.8372, 0.0124], ["N", 0.0045, 0.3354, 0.014], ["Ga", 0.1674, 0.6686, 0.0524], ["Ga", 0.3336, 0.999, 0.0513], ["Ga", 0.1663, 0.1658, 0.052], ["Ga", 0.3333, 0.4999, 0.0526], ["Ga", 0.5028, 0.8352, 0.0514], ["Ga", 0.5, 0.3331, 0.0519], ["Ga", 0.6647, 0.6672, 0.0529], ["Ga", 0.833, 0.9987, 0.0512], ["Ga", 0.6666, 0.1658, 0.0522], ["Ga", 0.8344, 0.4994, 0.0523], ["Ga", 0.0008, 0.8355, 0.0518], ["Ga", 0.0004, 0.3333, 0.0526], ["N", 0.0, 0.5, 0.065], ["N", 0.1667, 0.8333, 0.065], ["N", 0.0, 0.0, 0.065], ["N", 0.1667, 0.3333, 0.065], ["N", 0.3333, 0.6667, 0.065], ["N", 0.3333, 0.1667, 0.065], ["N", 0.5, 0.5, 0.065], ["N", 0.6667, 0.8333, 0.065], ["N", 0.5, 0.0, 0.065], ["N", 0.6667, 0.3333, 0.065], ["N", 0.8333, 0.6667, 0.065], ["N", 0.8333, 0.1667, 0.065], ["Ga", 0.0, 0.5, 0.1043], ["Ga", 0.1667, 0.8333, 0.1043], ["Ga", 0.0, 0.0, 0.1043], ["Ga", 0.1667, 0.3333, 0.1043], ["Ga", 0.3333, 0.6667, 0.1043], ["Ga", 0.3333, 0.1667, 0.1043], ["Ga", 0.5, 0.5, 0.1043], ["Ga", 0.6667, 0.8333, 0.1043], ["Ga", 0.5, 0.0, 0.1043], ["Ga", 0.6667, 0.3333, 0.1043], ["Ga", 0.8333, 0.6667, 0.1043], ["Ga", 0.8333, 0.1667, 0.1043], ["N", 0.1667, 0.6667, 0.1172], ["N", 0.3333, 1.0, 0.1172], ["N", 0.1667, 0.1667, 0.1172], ["N", 0.3333, 0.5, 0.1172], ["N", 0.5, 0.8333, 0.1172], ["N", 0.5, 0.3333, 0.1172], ["N", 0.6667, 0.6667, 0.1172], ["N", 0.8333, 1.0, 0.1172], ["N", 0.6667, 0.1667, 0.1172], ["N", 0.8333, 0.5, 0.1172], ["N", 0.0, 0.8333, 0.1172], ["N", 1.0, 0.3333, 0.1172], ["Ga", 0.1667, 0.6667, 0.1564], ["Ga", 0.3333, 1.0, 0.1564], ["Ga", 0.1667, 0.1667, 0.1564], ["Ga", 0.3333, 0.5, 0.1564], ["Ga", 0.5, 0.8333, 0.1564], ["Ga", 0.5, 0.3333, 0.1564], ["Ga", 0.6667, 0.6667, 0.1564], ["Ga", 0.8333, 1.0, 0.1564], ["Ga", 0.6667, 0.1667, 0.1564], ["Ga", 0.8333, 0.5, 0.1564], ["Ga", 0.0, 0.8333, 0.1564], ["Ga", 1.0, 0.3333, 0.1564], ["N", 0.0, 0.5, 0.1693], ["N", 0.1667, 0.8333, 0.1693], ["N", 0.0, 0.0, 0.1693], ["N", 0.1667, 0.3333, 0.1693], ["N", 0.3333, 0.6667, 0.1693], ["N", 0.3333, 0.1667, 0.1693], ["N", 0.5, 0.5, 0.1693], ["N", 0.6667, 0.8333, 0.1693], ["N", 0.5, 0.0, 0.1693], ["N", 0.6667, 0.3333, 0.1693], ["N", 0.8333, 0.6667, 0.1693], ["N", 0.8333, 0.1667, 0.1693], ["Ga", 0.0, 0.5, 0.2086], ["Ga", 0.1667, 0.8333, 0.2086], ["Ga", 0.0, 0.0, 0.2086], ["Ga", 0.1667, 0.3333, 0.2086], ["Ga", 0.3333, 0.6667, 0.2086], ["Ga", 0.3333, 0.1667, 0.2086], ["Ga", 0.5, 0.5, 0.2086], ["Ga", 0.6667, 0.8333, 0.2086], ["Ga", 0.5, 0.0, 0.2086], ["Ga", 0.6667, 0.3333, 0.2086], ["Ga", 0.8333, 0.6667, 0.2086], ["Ga", 0.8333, 0.1667, 0.2086], ["N", 0.1667, 0.6667, 0.2214], ["N", 0.3333, 1.0, 0.2214], ["N", 0.1667, 0.1667, 0.2214], ["N", 0.3333, 0.5, 0.2214], ["N", 0.5, 0.8333, 0.2214], ["N", 0.5, 0.3333, 0.2214], ["N", 0.6667, 0.6667, 0.2214], ["N", 0.8333, 1.0, 0.2214], ["N", 0.6667, 0.1667, 0.2214], ["N", 0.8333, 0.5, 0.2214], ["N", 0.0, 0.8333, 0.2214], ["N", 1.0, 0.3333, 0.2214], ["H", 0.3333, 1.0, 0.2419], ["H", 0.1667, 0.1667, 0.2419], ["H", 0.3333, 0.5, 0.2419], ["H", 0.5, 0.8333, 0.2419], ["H", 0.6667, 0.6667, 0.2419], ["H", 0.6667, 0.1667, 0.2419], ["H", 0.8333, 0.5, 0.2419], ["H", 0.0, 0.8333, 0.2419], ["H", 1.0, 0.3333, 0.2419], ["O", 0.8628, 0.4832, 0.6437], ["O", 0.1144, 0.0451, 0.6413], ["O", 0.3339, 0.3421, 0.7033], ["O", 0.0972, 0.8184, 0.9627], ["O", 0.8717, 0.7538, 0.6364], ["Sc", 0.1628, 0.6878, 0.6206], ["O", 0.5865, 0.8013, 0.7648], ["Ge", 0.1157, 0.8719, 0.6822], ["O", 0.3193, 0.3182, 0.6492], ["O", 0.6401, 0.3049, 0.6062], ["O", 0.1417, 0.2231, 0.7478], ["O", 0.0187, 0.7847, 0.9029], ["Ge", 0.349, 0.1743, 0.9308], ["Ge", 0.9564, 0.3344, 0.8398], ["O", 0.4418, 0.5873, 0.6372], ["O", 0.2357, 0.0145, 0.9129], ["O", 0.05, 0.4481, 0.7789], ["Ge", 0.9862, 0.1628, 0.7306], ["O", 0.9001, 0.2526, 0.7376], ["O", 0.9432, 0.9597, 0.5964], ["O", 0.4083, 0.6318, 0.691], ["O", 0.7926, 0.2995, 0.8263], ["Ge", 0.7298, 0.476, 0.6233], ["O", 0.6825, 0.7949, 0.9614], ["O", 0.9748, 0.2831, 0.6492], ["O", 0.7993, 0.7401, 0.765], ["O", 0.1682, 0.3341, 0.9644], ["O", 0.7214, 0.1615, 0.9156], ["O", 0.9409, 0.8499, 0.683], ["O", 0.0406, 0.5331, 0.9632], ["Ge", 0.946, 0.5751, 0.7065], ["Ge", 0.0097, 0.1933, 0.9512], ["Ge", 0.523, 0.7913, 0.6781], ["O", 0.151, 0.5768, 0.6518], ["Ge", 0.319, 0.3409, 0.7382], ["O", 0.4945, 0.8461, 0.6466], ["O", 0.953, 0.4349, 0.6921], ["Ge", 0.3686, 0.198, 0.7883], ["O", 0.7745, 0.5258, 0.8059], ["O", 0.2721, 0.8895, 0.846], ["Sc", 0.8493, 0.512, 0.9511], ["O", 0.0062, 0.1434, 0.6963], ["Ge", 0.3144, 0.3255, 0.6139], ["O", 0.3435, 0.6795, 0.9659], ["Ge", 0.8074, 0.62, 0.8402], ["O", 0.3084, 0.0155, 0.789], ["Ge", 0.9382, 0.9304, 0.6294], ["O", 0.2972, 0.1573, 0.601], ["O", 0.2367, 0.5054, 0.9229], ["Sc", 0.4565, 0.5058, 0.6695], ["Ge", 0.2431, 0.0048, 0.6257], ["O", 0.8525, 0.978, 0.7332], ["Ge", 0.5582, 0.1324, 0.6231], ["O", 0.532, 0.5505, 0.7907], ["Ge", 0.4485, 0.6296, 0.7733], ["O", 0.6988, 0.3223, 0.9632], ["O", 0.3338, 0.6976, 0.5997], ["Ge", 0.7887, 0.6762, 0.6677], ["O", 0.1283, 0.7317, 0.7984], ["O", 0.5154, 0.2114, 0.9215], ["O", 0.1, 0.7358, 0.7025], ["O", 0.471, 0.4421, 0.5991], ["Ge", 0.9115, 0.3904, 0.7564], ["O", 0.9005, 0.4523, 0.9161], ["O", 0.7993, 0.5812, 0.6954], ["O", 0.0213, 0.552, 0.5983], ["Ge", 0.6512, 0.6393, 0.9456], ["Ge", 0.1434, 0.8483, 0.9293], ["O", 0.2412, 0.2237, 0.802], ["Ge", 0.2083, 0.8978, 0.8144], ["O", 0.8449, 0.0018, 0.6469], ["O", 0.7583, 0.6021, 0.9705], ["O", 0.216, 0.7416, 0.9223], ["O", 0.9701, 0.6949, 0.8551], ["O", 0.9277, 0.5374, 0.7407], ["Ge", 0.3681, 0.4685, 0.9333], ["O", 0.648, 0.5145, 0.6507], ["O", 0.184, 0.8719, 0.6005], ["Sc", 0.1241, 0.8862, 0.8675], ["O", 0.6716, 0.7359, 0.6771], ["Ge", 0.4835, 0.7363, 0.6194], ["O", 0.6346, 0.8082, 0.6006], ["O", 0.5255, 0.2668, 0.8073], ["O", 0.3155, 0.3032, 0.919], ["O", 0.8249, 0.1602, 0.5992], ["Sc", 0.0442, 0.0957, 0.8112], ["Ge", 0.7728, 0.888, 0.7637], ["Sc", 0.8608, 0.5812, 0.8928], ["O", 0.0072, 0.0402, 0.9607], ["O", 0.1702, 0.3259, 0.6007], ["O", 0.9944, 0.2057, 0.8334], ["O", 0.7572, 0.5772, 0.5958], ["Ge", 0.9866, 0.4424, 0.6574], ["O", 0.7677, 0.7353, 0.8231], ["Ge", 0.6191, 0.1682, 0.9419], ["O", 0.7087, 0.5053, 0.8643], ["Sc", 0.8189, 0.9474, 0.69], ["O", 0.53, 0.0227, 0.9618], ["O", 0.1736, 0.8511, 0.6502], ["Sc", 0.1938, 0.184, 0.6783], ["Ge", 0.7014, 0.3333, 0.8026], ["O", 0.4119, 0.2749, 0.7559], ["O", 0.5252, 0.6023, 0.9191], ["O", 0.0883, 0.95, 0.8283], ["Ge", 0.8894, 0.291, 0.9066], ["O", 0.8639, 0.1961, 0.9646], ["O", 0.7432, 0.3103, 0.7704], ["Ge", 0.7121, 0.6403, 0.7927], ["O", 0.8775, 0.0101, 0.7866], ["O", 0.3621, 0.5124, 0.7474], ["Ge", 0.1535, 0.5871, 0.8009], ["O", 0.6399, 0.9384, 0.6954], ["O", 0.6842, 0.1463, 0.646], ["Ge", 0.8324, 0.1476, 0.6329], ["O", 0.3314, 0.6474, 0.7941], ["O", 0.4095, 0.0986, 0.6416], ["O", 0.0011, 0.2305, 0.9168], ["O", 0.2191, 0.0387, 0.694], ["O", 0.9195, 0.3423, 0.8732], ["O", 0.7611, 0.595, 0.9236], ["O", 0.5002, 0.0053, 0.599], ["Ge", 0.2045, 0.6122, 0.9443], ["O", 0.0927, 0.505, 0.8319], ["O", 0.4814, 0.4901, 0.9631], ["O", 0.3205, 0.1348, 0.9641]]}, "definitions": "The barrier for holes is the channel's valence edge less the insulator's, and that for electrons is the insulator's conduction edge less the channel's. By our own rule, the glass's valence edge passes over one filled level for every 20 anions, which in oxides usually puts it 0.2 to 0.7 eV under the highest, and with nitrogen can put it further. Its conduction edge passes over up to as many empty levels that are spread over fewer than ten atoms.", "run_times": ["r²SCAN and HSE06 on the channel's crystal (4 atoms): 11 s on 16 vCPUs (Intel Xeon).", "melt, quench and vibrations of the glass with PET-MAD, 6 runs (116 atoms): 2,376 to 3,223 s each on 4 vCPUs (AMD EPYC).", "r²SCAN relaxation of the glass in the DFT code, 6 runs (116 atoms): 226 to 711 s each on 16 vCPUs (AMD EPYC, Intel Xeon).", "levels of the glass in the DFT code, once with HSE06 and twice with dielectric-dependent PBE0, 6 runs (116 atoms): 438 to 780 s each on 16 vCPUs (AMD EPYC).", "melt and quench of the insulator on the channel with PET-MAD, 10 runs (293 atoms): 1,274 to 1,779 s each on 16 vCPUs (AMD EPYC).", "r²SCAN relaxation of the stack in the DFT code, 10 runs (383 atoms): 318 to 1,146 s each on 16 vCPUs (AMD EPYC)."]}